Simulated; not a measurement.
{"formula": "Ti15Si9C", "space_group": "P6_3mc", "property": "electron–phonon coupling and superconductivity", "method": {"name": "Harmonic phonons and their coupling to the electrons by linear response in PBEsol, without spin–orbit coupling, and then the isotropic Eliashberg equations, with an assumed μ* of 0.13, the conventional value (arXiv:cond-mat/9604124), which we take at the phonons' root mean square energy", "program": "dft", "known_error": "In our tests on 33 superconductors, which were without spin–orbit coupling, it missed the measured transition temperatures by a factor of about two on average, and 19 values of λ that are inferred from experiment by a factor of 1.4."}, "notes": ["The mesh of phonons stands for a supercell 13 Å wide. The electrons' smearing of 0.4 eV, with which the phonons were calculated, can hide a weak charge-density wave. For the sums over the Fermi surface, the phonons and their coupling were interpolated onto a much denser mesh.", "Spin fluctuations are left out, and if they are strong here they would lower the transition, or remove it.", "A transition temperature of zero means that none was found down to 0.1 K.", "Our own script gets the gap at 0 K, which is Δ and not 2Δ, from the isotropic transition by Mitrović's fit, the coherence length from that gap, and the penetration depth from λ and the plasma energy, as means over directions for a crystal without defects.", "It's in PBEsol since the DFT code's linear response in r²SCAN, as we've set it up, could have outlasted the time that we give a run."], "caution": "Some of these results are doubtful; see the notes after them.", "structure": {"cell": {"a": 12.873, "c": 5.134}, "sites": [["Ti", "6c", 0.0825, 0.9175, 0], ["Ti", "6c", 0.2532, 0.7468, 0.4821], ["Ti", "6c", 0.4131, 0.5869, 0.0015], ["Ti", "12d", 0.0055, 0.3355, 0.243], ["Si", "6c", 0.1314, 0.8686, 0.5061], ["Si", "6c", 0.201, 0.799, 0.9738], ["Si", "6c", 0.4667, 0.5333, 0.4989], ["C", "2b", "1/3", "2/3", 0.2415]], "relaxed_in": "r²SCAN", "starting_structure": "a guess, made by putting other elements into another crystal's structure, and relaxing or resizing it with learned potentials"}, "values": {"electron_phonon_coupling_lambda": 0.36, "lambda_by_the_element_that_moves": {"Ti": 0.24, "Si": 0.12, "C": 0.01}, "three_lowest_branches_share_of_lambda_percent": 7, "most_strongly_coupled_share_of_the_zone_that_gives_half_of_lambda_percent": 48, "superconducting_temperature_K": 0.17, "superconducting_temperature_at_other_mu_star_K": {"0.10": 0.53, "0.16": 0}, "superconducting_temperature_anisotropic_K": 0.24, "superconducting_temperature_by_mcmillans_formula_K": 0.2, "superconducting_temperature_by_allen_and_dynes_formula_K": 0.2, "superconducting_gap_meV": 0.027, "london_penetration_depth_nm": 110, "coherence_length_nm": 1200, "sommerfeld_coefficient_with_phonon_enhancement_mJ_per_K2_per_mol_of_formula_units": 50, "states_of_both_spins_at_fermi_level_per_eV_per_atom": 0.62, "plasma_energy_eV": 2.1, "root_mean_square_fermi_speed_1e6_m_per_s": 0.2, "coupling_weighted_logarithmic_mean_phonon_energy_meV": 23, "coupling_weighted_root_mean_square_phonon_energy_meV": 28, "lambda_times_mean_square_phonon_energy_meV2": 290, "phonon_energy_below_which_half_of_lambda_lies_meV": 23, "highest_phonon_energy_meV": 70}, "ground_state": {"method": "r²SCAN", "program": "dft", "energy_above_hull_meV_per_atom": 0, "magnetic_order": "none"}, "notes_on_the_results": {"notes": ["The values aren't for the structure given, but for the one to which it relaxes again in PBEsol, where its volume is 1.9% smaller.", "The anisotropic transition temperature is from equations that let the gap vary over the Fermi surface, and follow the density of states away from the Fermi level. At a quarter of that temperature, the middle 90% of the states at the Fermi level have gaps of 0.028 to 0.041 meV, a spread of 36% of their mean. With a transition under 1 K, that spread is unsure, and isn't among the values.", "With an eighth of the points on the mesh for the Fermi surface, λ comes out within 1%, and the transition within 0.1 K. The full mesh's density of states is within 3% of the converged one. The phonons' own mesh wasn't refined. The phonons were calculated directly at none of the wavevectors that would double the primitive cell, so an instability there could be missed."]}, "run_times": {"this_property": ["PBEsol single point (50 atoms, 20 k-points): 38 s on 4 vCPUs (Intel Xeon).", "PBEsol single point (50 atoms, 160 k-points): 42 s on 16 vCPUs (Intel Xeon).", "PBEsol relaxation (50 atoms, 72 k-points, 5 steps): 41 s on 16 vCPUs (Intel Xeon).", "PBEsol DFPT electron–phonon coupling with its ground state, Boltzmann resistivity and Eliashberg equations (50 atoms, 81 k-points, 3-point q-mesh, 1,536-point fine k- and q-mesh): 3.5 h on 60 vCPUs (Intel Xeon).", "Together these used 210 vCPU-hours."]}}